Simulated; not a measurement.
{"formula": "BaPtIn4", "space_group": "Cmcm", "property": "electric field gradients and quadrupole couplings", "method": {"name": "r²SCAN", "program": "dft", "known_error": "These runs use's own PAW data, which differ from the ground state's."}, "notes": ["The gradients are for atoms at rest. Vzz is the tensor's principal value of largest size. A coupling is the size of eQVzz/h, for the isotope's tabulated quadrupole moment Q (Stone, IAEA, INDC(NDS)-0833, 2021). A site's number counts its element's sites in the structure's order.", "Spin–orbit coupling is left out, which can move the gradients at and beside Pt and In. In our tests it moved some heavy elements' by next to nothing, and Bi's in Bi₂Se₃ by over half.", "We haven't compared a gradient at Pt with measurement, so the known error doesn't cover it."], "caution": "Some of these results are doubtful; see the notes after them.", "values": {"sites": {"Ba": {"Vzz_1e21_V_per_m2": 7.11, "asymmetry": 0.33, "isotope": "137Ba", "quadrupole_coupling_size_MHz": 40.6, "highest_NQR_line_MHz": 20.7}, "Pt": {"Vzz_1e21_V_per_m2": 2.91, "asymmetry": 0.01, "Vzz_axis": "along c"}, "In1": {"Vzz_1e21_V_per_m2": -7.55, "asymmetry": 0.88, "isotope": "115In", "quadrupole_coupling_size_MHz": 141, "highest_NQR_line_MHz": 21.9}, "In2": {"Vzz_1e21_V_per_m2": -17.5, "asymmetry": 0.18, "isotope": "115In", "quadrupole_coupling_size_MHz": 326, "highest_NQR_line_MHz": 54.3}, "In3": {"Vzz_1e21_V_per_m2": 9.56, "asymmetry": 0.81, "isotope": "115In", "quadrupole_coupling_size_MHz": 179, "highest_NQR_line_MHz": 28.1}}}, "structure": {"cell": {"a": 4.683, "b": 17.734, "c": 7.496}, "sites": [["Ba", "4c", 0, 0.3792, 0.25], ["Pt", "4c", 0, 0.7233, 0.25], ["In", "4a", 0, 0, 0], ["In", "4c", 0, 0.5725, 0.25], ["In", "8f", 0, 0.1882, 0.0513]], "relaxed_in": "r²SCAN", "starting_structure": "a calculated one from the Alexandria database"}, "ground_state": {"method": "r²SCAN", "program": "dft", "energy_above_hull_meV_per_atom": 18, "magnetic_order": "none"}, "notes_on_the_results": {"notes": ["At Pt, a coarser mesh of k-points changes the gradient by 12%.", "By Löwdin's projections in the DFT code, Pt's d orbitals hold 9.07 electrons, and dxy + dx²−y² − (dxz + dyz)/2 − dz² is −0.01, with z along the axis of Vzz. These counts move charge from anions to cations, so they compare only between sites with like neighbours, and to about 0.03 electron. A positive imbalance makes Vzz more positive, but uneven p orbitals, which aren't counted, often outweigh it.", "The gradient at Pt is what is left of large parts that cancel.", "At Ba, In1, In2 and In3, a coarser mesh of k-points may change the gradient by up to a quarter, or by 0.04 × 10²¹ V/m² where it is small.", "Where the asymmetry is near 1, Vzz's sign and axis say little."]}, "run_times": {"this_property": ["r²SCAN single point with electric field gradients (12 atoms, 756 k-points): 60 s on 4 vCPUs (Intel Xeon).", "r²SCAN single point with electric field gradients on a coarser k-mesh as a check (12 atoms, 360 k-points): 1.9 min on 4 vCPUs (Intel Xeon).", "r²SCAN single point (12 atoms, 360 k-points): 19 s on 16 vCPUs (AMD EPYC).", "Together these used 16 vCPU-minutes."]}}